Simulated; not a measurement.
{"formula": "Cs2RbMn2F7", "space_group": "I4/mmm", "property": "band gap and magnetic moments under pressure", "method": {"name": "r²SCAN+U (U = 1.7 eV on Mn), from cells of slightly less and more volume with the shape and atoms relaxed, at 0 K", "program": "dft", "known_error": "In our tests of r²SCAN on nine mostly stiff crystals without moments, the gap's dE/d ln V was on average 1.0 eV from the measured one and its dE/dP 7 meV per GPa, though a soft crystal's error per GPa can be many times that, and those tests say nothing of a magnet's slopes."}, "notes": ["The remaining notes are on the crystal's structure and ground state.", "In our tests on five chlorides and bromides, the gap in r²SCAN with a U was up to 1.5 eV too narrow. We have tested no fluoride, whose gap may be several eV too narrow.", "r²SCAN+U can choose the wrong magnetic order, or give one to a crystal that really has none."], "values": {"gap_slope_with_pressure_meV_per_GPa": 54.2, "gap_slope_with_log_volume_eV": -2.46, "least_direct_gap_slope_with_log_volume_eV": -2.48, "log_moment_slope_with_log_volume": 0.04, "hydrostatic_bulk_modulus_GPa": 45.3}, "structure": {"cell": {"a": 4.298, "c": 23.181}, "sites": [["Cs", "4e", 0, 0, 0.1849], ["Rb", "2a", 0, 0, 0], ["Mn", "4e", 0, 0, 0.4089], ["F", "2b", 0, 0, 0.5], ["F", "4e", 0, 0, 0.3181], ["F", "8g", 0, 0.5, 0.0899]], "relaxed_in": "r²SCAN+U (U = 1.7 eV on Mn)", "starting_structure": "a calculated one from the Alexandria database"}, "ground_state": {"method": "r²SCAN+U", "program": "dft", "energy_above_hull_meV_per_atom": 1, "band_gap_eV": 4.37, "magnetic_order": "antiferromagnetic"}, "notes_on_the_results": {"notes": ["With 2% less and more volume (steps of 0.02 in ln V), and the shape and atoms relaxed, in the same magnetic order, the pressure changes by +0.98 and −0.83 GPa, which is a bulk modulus of 45.3 GPa. Each 1% of volume changes a by 0.28% and c by 0.43%.", "The r²SCAN+U gap changes by +46 meV when squeezed and by −52 meV when stretched, so dE/d ln V is −2.46 eV and dE/dP is 54.2 meV per GPa.", "The least direct gap changes by +46 meV when squeezed and by −53 meV when stretched, so its dE/d ln V is −2.48 eV and its dE/dP is 54.6 meV per GPa.", "The integral of the spin density's size, which is 0.81 μB per atom, changes by −0.09% when squeezed and by +0.09% when stretched, so d ln m/d ln V is 0.04."]}, "run_times": {"this_property": ["r²SCAN+U relaxation in a fixed cell, 8 runs (24 atoms, 100 k-points, spin-polarised): from 58 s to 2.0 min (both of those: 5 steps) on 16 vCPUs (Intel Xeon), summing to 12 min.", "r²SCAN+U single point with band energies, 3 runs (24 atoms, 100 k-points, spin-polarised): from 32 s (bands at 27 k-points) to 42 s (bands at 33 k-points) on 16 vCPUs (Intel Xeon), summing to 1.8 min.", "Together these used 3.7 vCPU-hours."]}}